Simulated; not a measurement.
{"formula": "RuGe", "space_group": "P2_13", "property": "surface energy and band edges", "of": {"face": "(1 1 0)", "termination": "Ge, with RuGe at 0.59 Å beneath it as cut"}, "method": {"name": "r²SCAN on a slab, with HSE06 for the band edges that are marked so", "program": "dft", "known_error": "In our tests on ten faces, ionisation energies were on average 0.4 eV off in HSE06 and 0.8 in r²SCAN, and up to 1.1 and 1.7 too low (MgO), and seven faces' affinities 0.3 and 0.4 eV off on average, and up to 0.9 and 1.2; the surface energy is untested."}, "notes": ["The band edges given are the crystal's own.", "The surface stress is rough: in our test on one face of a metal, it went from 0.8 to 1.9 N/m with the mesh and the thickness.", "The cut breaks 30.0 Ru–Ge (2.45 to 2.80 Å) and 12.0 Ru–Ru (2.97 Å) bonds per nm², for the two new faces together.", "The slab is bare and stoichiometric. A learned potential (PET-OMat) chose its cut and starting positions, from which r²SCAN relaxed it, with its middle held. A reconstruction may have been missed.", "The remaining notes are on the crystal's structure and ground state.", "In an intermetallic compound, boride, carbide or silicide of a transition metal, the gap in r²SCAN can be too wide as well as too narrow."], "caution": "Some of these results are doubtful; see the notes after them.", "structure": {"cell": {"a": 4.854}, "sites": [["Ru", "4a", 0.3727, 0.3727, 0.3727], ["Ge", "4a", 0.6639, 0.6639, 0.6639]], "relaxed_in": "r²SCAN", "starting_structure": "a calculated one from the Materials Project", "slab": {"atoms": 40, "thickness_A": 17.2, "surface_cell": {"a": 4.85, "b": 6.86, "gamma": 90.0}}}, "values": {"surface_energy_J_per_m2": 1.8, "ionisation_energy_eV": 5.03, "electron_affinity_eV": 4.84, "ionisation_energy_hse06_eV": 5.01, "electron_affinity_hse06_eV": 4.4, "work_function_eV": 5.04, "gap_at_face_eV": 0.0, "tensile_surface_stress_averaged_over_directions_N_per_m": 3.5, "outer_atoms_move_out_from_slab_middle_A": {"Ge": -0.04}}, "ground_state": {"method": "r²SCAN", "program": "dft", "energy_above_hull_meV_per_atom": 7, "magnetic_order": "none"}, "notes_on_the_results": {"notes": ["The face has states of its own at the Fermi level. Moments or a larger reconstruction could open a gap and lower the energy.", "The band edges in HSE06 rest on its gap for the crystal, of 0.61 eV. In our tests on eight semiconductors of Ru or Ir, HSE06's gaps were 0.3 eV wider than measured on average, and r²SCAN's were the nearer in six.", "HSE06 was run on a mesh that is coarse for a slab with no gap, so its band edges are less sure.", "The remaining notes are on the crystal's structure and ground state.", "Learned potentials relaxed some other structures of this formula and put them higher, and DFT didn't calculate them, so one may still be lower."]}, "run_times": {"this_property": ["The learned potential PET-OMat, first guess at the structure, which DFT may not use (8 atoms): 14 s on 4 vCPUs (AMD EPYC).", "The learned potential PET-OMat, screening and relaxations of candidate slabs, 3 runs (at most 128 atoms): from 31 s (1 face) to 2.1 min (8 faces) on 16 vCPUs (AMD EPYC), summing to 3.6 min.", "r²SCAN relaxation in a fixed cell, 12 runs (cell with vacuum): from 42 s (32 atoms, 16 k-points, 4 steps) to 25 min (40 atoms, 48 k-points, 9 steps) on 16 vCPUs, summing to 50 min.", "r²SCAN single point, 12 runs (cell with vacuum): from 24 s (32 atoms, 64 k-points) to 6.7 min (40 atoms, 144 k-points) on 16 vCPUs (AMD EPYC), summing to 18 min.", "r²SCAN single point, 8 runs: from 59 s (24 atoms, 15 k-points, cell with vacuum) to 3.8 min (8 atoms, 1,824 k-points) on 4 vCPUs (AMD EPYC), summing to 14 min.", "HSE06 single point with band energies, 4 runs (8 atoms, 128 k-points): from 23 s (bands at 2 k-points) to 2.1 min (bands at 15 k-points) on 16 vCPUs, summing to 5.9 min.", "r²SCAN single point with band energies, 2 runs (8 atoms, bands at 1 k-point): 3 s (128 k-points) and 15 s (250 k-points) on 4 vCPUs (AMD EPYC).", "r²SCAN single point with band energies, 2 runs (48 atoms, 64 k-points, bands at 8 k-points, cell with vacuum): 1.7 to 4.9 min each on 16 vCPUs (AMD EPYC).", "HSE06 single point, 4 runs (cell with vacuum): from 11 min (24 atoms, 15 k-points) to 17 min (32 atoms, 9 k-points) on 16 vCPUs, summing to 54 min.", "Together these used 38 vCPU-hours.", "These runs were for 4 cuts of its faces together."]}}